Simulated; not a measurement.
{"formula": "NaMnF3", "space_group": "Pnma", "property": "lattice thermal conductivity", "of": {"temperature_K": 300}, "method": {"name": "the phonons' Boltzmann equation with three-phonon, four-phonon and isotope scattering but none by spins, and wave-like tunnelling between branches, on forces from r²SCAN+U", "program": "The DFT code, phono3py 4.13 and FourPhonon 1.3, with our own scripts for the force constants", "known_error": "In our tests near 300 K, some in PBEsol, crystals that were too anharmonic for this method or had imaginary modes came out at 0.3 to 4 times the measured value."}, "notes": ["The forces are those of the antiferromagnetic state that was calculated, at 0 K. Heat that the spins carry is left out, and so is their scattering of phonons. That scattering would lower the lattice's part, above all where the spins are disordered. In our test at 300 K, MnF₂, MnO and MnTe, and NiO and Fe₂O₃ with a U, came out at 0.7 to 1.4 times their measured conductivities, but Cr₂O₃ at 3.4 times.", "An element's sites are numbered in the order in which the structure lists them.", "Wavevectors q are in the reciprocal axes of the conventional cell.", "The remaining notes are on the crystal's structure and ground state.", "In our tests on five chlorides and bromides, the gap in r²SCAN with a U was up to 1.5 eV too narrow. We have tested no fluoride, whose gap may be several eV too narrow.", "r²SCAN+U can choose the wrong magnetic order, or give one to a crystal that really has none."], "caution": "Some of these results are doubtful; see the notes after them.", "values": {"conductivity_W_per_m_K": null}, "structure": {"cell": {"a": 5.756, "b": 7.968, "c": 5.506}, "sites": [["Na", "4c", 0.0616, 0.25, 0.5182], ["Mn", "4a", 0, 0, 0], ["F", "4c", 0.4428, 0.25, 0.3757], ["F", "8d", 0.1951, 0.5656, 0.3098]], "relaxed_in": "r²SCAN+U (U = 1.7 eV on Mn)", "starting_structure": "a measured one from the Crystallography Open Database"}, "ground_state": {"method": "r²SCAN+U", "program": "dft", "energy_above_hull_meV_per_atom": 0, "magnetic_order": "antiferromagnetic"}, "notes_on_the_results": {"notes": ["The conductivity isn't settled, since at 300 K the calculated widths of its phonons are on average 16.1% of their frequencies, counting none as over 100%, and we trust this perturbation theory only up to 8%. Without four-phonon scattering, whose calculated rates are unsure once they are so high, the mean width would be 8.4%. The fitted force constants give no imaginary phonon.", "The solution itself came to 1.40 W/(m K), as a mean over directions. That and the figures below may be far off, and count as no values. In our tests, crystals that were too anharmonic mostly came out at 0.4 to 0.9 times their measured conductivities, but CuI at 4 times. The force constants were fitted to the forces in 70 randomly displaced supercells, with Born charges found by perturbation theory with PBEsol+U, on the crystal as relaxed in that, with a U of 3.9 eV on Mn.", "By direction, the solution came to 1.34 W/(m K) along a, 1.49 along b and 1.36 along c.", "The heat capacity is 2.93 MJ/(m³ K). In displacements as large as classical thermal motion's, the cubic forces are 25% of the harmonic ones. The strongest bonds set that figure, which says little of a loosely held atom. Over all the modes, most of which carry little heat, the phonons' widths are on average 16.1% of their frequencies, and would be 8.4% without four-phonon scattering. Four-phonon collisions make 34% of the scattering of those that carry the heat.", "Half of the heat is carried by phonons below 129 cm⁻¹, and nine tenths below 344, in a spectrum that reaches 492. Half is carried by free paths of over 0.64 nm, in modes that hold 5.9% of the heat capacity. Half is carried by phonons that are faster than 2.0 km/s, and half by those that live longer than 0.38 ps. These medians follow whichever modes still carry the heat, so more scattering can raise them.", "By frequency, in steps of 50 cm⁻¹ from zero, the shares of the heat are 34, 11, 9, 13, 7, 7, 10 and 6%, with 2% above 400. By branch, counted from the lowest at each wavevector, the first 6 carry 10, 19, 5, 6, 1 and 1%, and the other 54 together 58%.", "These are the 8 modes with the largest shares of the heat on this mesh of 315 wavevectors, each with its number of equivalent wavevectors, its frequency, speed and lifetime, and their joint share: branch 2 at q = (1/7, 1/5, 1/9), ×8, 41 cm⁻¹, 2.8 km/s, 3.7 ps, 3.0%; branch 3 at q = (0, 1/5, 0), ×2, 45 cm⁻¹, 5.2 km/s, 2.9 ps, 2.9%; branch 4 at q = (1/7, 0, 0), ×2, 49 cm⁻¹, 5.8 km/s, 2.1 ps, 2.5%; branch 1 at q = (0, 1/5, 0), ×2, 20 cm⁻¹, 2.4 km/s, 11 ps, 2.5%; branch 2 at q = (0, 1/5, 1/9), ×4, 30 cm⁻¹, 2.7 km/s, 5.3 ps, 2.2%; branch 4 at q = (0, 0, 1/9), ×2, 35 cm⁻¹, 5.1 km/s, 3.2 ps, 2.2%; branch 2 at q = (1/7, 1/5, 0), ×4, 37 cm⁻¹, 2.9 km/s, 4.3 ps, 2.1%; branch 2 at q = (0, 1/5, 0), ×2, 23 cm⁻¹, 2.7 km/s, 7.4 ps, 2.0%. The modes nearest Γ also stand for the longer waves that the mesh misses, so their shares, and those of the lowest frequencies, depend on the mesh. The four-phonon rates are sampled at random, so the lifetime and share of a mode that is scattered mostly that way can be far off.", "It would be 31% higher without four-phonon scattering, the same with one isotope of each element, and the same by relaxation times, which treat every collision as resisting the flow. Tunnelling between modes gives 59% of it, or 0.82 W/(m K), which is left out of the shares of the heat above. Our own correction for the longest sound waves, which phono3py's mesh samples poorly, gives 5% of the conductivity. In grains of 100 nm, whose walls scatter every phonon, it is 1.36 W/(m K), or 97% as much. That includes 0.82 W/(m K) of tunnelling, which was calculated again with the walls' scattering added to the modes' widths. Of the heat in those grains, tunnelling aside, half is carried below 143 cm⁻¹ and nine tenths below 347, and the lowest three branches carry 32%. With tunnelling, the conductivity within such a grain is 1.31 W/(m K) along a, 1.45 along b and 1.34 along c. Tunnelling isn't calculated again for the mean values without four-phonon scattering and with one isotope of each element, but is held at 0.82 W/(m K).", "By the fitted force constants, the lowest optical mode at Γ is 17 cm⁻¹, with 68% of its kinetic energy on F (68% on F2), 18% on Na and 13% on Mn; and the lowest mode of the waves that double the cell, at q = (1/2, 0, 1/2), is 35 cm⁻¹, moving the atoms mostly along b, with 54% of its kinetic energy on F (49% on F2), 28% on Na and 18% on Mn. Under 40 cm⁻¹ the fit can be off by tens of cm⁻¹, and can hide a weak instability. A mode can be low because its atoms are heavy, so these shares needn't show which atom is held most loosely.", "At 300 K its phonons are strongly damped. Heat then also shifts their frequencies, which is left out, and can change the value by a third or more.", "In its harmonic spectrum, by frozen waves, a mode at Γ or on the zone's boundary is too soft, beside the calculation's noise, to be sure of its frequency or that it's real."]}, "run_times": {"this_property": ["Drawing of randomly displaced supercells: 2 s on 4 vCPUs (AMD EPYC).", "r²SCAN+U single point, 74 runs (spin-polarised): from 11 s (60 atoms, 6 k-points) to 39 s (80 atoms, 2×2×2 k-mesh) on 16 vCPUs, summing to 27 min.", "PBEsol+U single point (20 atoms, 36 k-points, spin-polarised): 12 s on 4 vCPUs (AMD EPYC).", "PBEsol+U single point (20 atoms, 150 k-points, spin-polarised): 12 s on 16 vCPUs (AMD EPYC).", "PBEsol+U relaxation (20 atoms, 36 k-points, spin-polarised, 5 steps): 9 s on 16 vCPUs (AMD EPYC).", "PBEsol+U single point with band energies, 2 runs (20 atoms, 150 k-points, spin-polarised): 11 s (bands at 20 k-points) and 15 s (bands at 93 k-points) on 16 vCPUs (AMD EPYC).", "PBEsol+U DFPT permittivity and Born charges with their ground state (20 atoms, 36 k-points, further k-points of its own for the field's response, spin-polarised): 39 s on 16 vCPUs (AMD EPYC).", "phono3py and FourPhonon, phonon Boltzmann transport with three-phonon scattering and randomly sampled four-phonon processes, after a fit of force constants to given forces (20 atoms, 315 three-phonon q-points): 4.8 min on 16 vCPUs (AMD EPYC).", "Together these used 9.0 vCPU-hours."]}}